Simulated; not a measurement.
{"formula": "NaBaNdGe3O9", "space_group": "P2_12_12_1", "property": "effective masses", "method": {"name": "r²SCAN without spin–orbit coupling or phonons, as the bare bands' conductivity masses, averaged over each edge's carriers at 300 K", "program": "Our DFT code and BoltzTraP2 26.3.1"}, "notes": ["A carrier's mass is the harmonic mean over directions.", "The distance to the next band is the least at one k-point, among the states within 0.1 eV of the edge.", "A density-of-states mass gives the effective density of states at 300 K, and can lie under the conductivity mass where a band isn't parabolic.", "Real 4f levels, which are left out, can lie within the gap, and then take the place of a band edge.", "The remaining notes are on the crystal's structure and ground state.", "Nd is calculated as trivalent, with its 4f electrons held in the core, so their moment and levels are left out. Its PAW file is pslibrary's, regenerated with an added f projector that was set by agreement with VASP.", "The gap in r²SCAN is usually too narrow, but the 4f levels that are left out, above all Pr's and Tb's, can really lie inside a wide gap, and make the real one narrower still."], "caution": "Some of these results are doubtful; see the notes after them.", "values": {"electron_mass_mₑ": 0.45, "electron_masses_by_direction_mₑ": {"along b": 0.44, "along a": 0.45, "along c": 0.48}, "electron_density_of_states_mass_mₑ": 0.45, "effective_density_of_conduction_states_at_300_K_per_cm3": 7.5e+18, "conduction_bottom_at": "Γ", "distance_to_the_next_conduction_band_eV": 0.75, "hole_mass_mₑ": 21, "hole_masses_by_direction_mₑ": {"along a": 12, "along b": 27, "along c": 43}, "hole_density_of_states_mass_mₑ": 14, "effective_density_of_valence_states_at_300_K_per_cm3": 1.3e+21, "valence_top_at": "Γ", "distance_to_the_next_valence_band_eV": 0.0}, "structure": {"cell": {"a": 5.876, "b": 11.685, "c": 12.93}, "sites": [["Na", "4a", 0.0664, 0.2187, 0.3858], ["Ba", "4a", 0.107, 0.8845, 0.4184], ["Nd", "4a", 0.1214, 0.5339, 0.3579], ["Ge", "4a", 0.0985, 0.1418, 0.6375], ["Ge", "4a", 0.1023, 0.4124, 0.6163], ["Ge", "4a", 0.1107, 0.7958, 0.6889], ["O", "4a", 0.0031, 0.5114, 0.53], ["O", "4a", 0.0352, 0.5399, 0.9365], ["O", "4a", 0.1117, 0.2712, 0.5606], ["O", "4a", 0.1166, 0.667, 0.7651], ["O", "4a", 0.1195, 0.9024, 0.7888], ["O", "4a", 0.1318, 0.8793, 0.1867], ["O", "4a", 0.1391, 0.5629, 0.1758], ["O", "4a", 0.1356, 0.3023, 0.8829], ["O", "4a", 0.142, 0.1886, 0.1193]], "relaxed_in": "r²SCAN", "starting_structure": "a measured one from the Crystallography Open Database"}, "ground_state": {"method": "r²SCAN", "program": "our DFT code", "energy_above_hull_meV_per_atom": 0, "magnetic_order_without_4f_moments": "none"}, "notes_on_the_results": {"on_the_method": {"known_error": "We have no test on bands as narrow as its holes', whose masses depend strongly on the functional, and whose real carriers often hop as small polarons."}}, "run_times": {"this_property": ["Our DFT code, r²SCAN single point with band energies, 7 runs (60 atoms, 12 k-points): from 20 s (bands at 1 k-point) to 7.6 min (bands at 320 k-points) on 16 vCPUs (AMD EPYC), summing to 19 min.", "BoltzTraP2, band interpolation and Boltzmann transport (60 atoms, 22 bands, 203 irreducible k-points): 10 s on 4 vCPUs (AMD EPYC).", "Together these used 5.1 vCPU-hours."]}}